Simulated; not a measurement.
{"material": "monolayer PdS₂ on Tl(0001)", "family": "contacts to monolayer semiconductors", "design": {"channel": "PdS2", "contact": "Tl", "face": null}, "system": "monolayer PdS₂ on Tl(0001)", "channel": "PdS₂", "contact": "Tl", "contact_structure": "hcp", "contact_face": "(0001)", "method": "One unstrained sheet on a slab of the contact, relaxed in r²SCAN+rVV10 by our DFT code, with 0.1 eV of Gaussian smearing, from a structure that the learned potential PET-MAD had chosen and relaxed. The Fermi level and the electrostatic potential are from r²SCAN+rVV10 single points in our DFT code. The work of separation is from r²SCAN+rVV10 single points on the whole and its two parts, in our DFT code. The free sheet's HSE06 band edges, from our DFT code, with corrections for spin–orbit coupling and the k-mesh from r²SCAN+rVV10 in VASP 6.6.1 (our patched build), are placed by the electrostatic potential at the sheet's innermost atoms. The values are the cells' weighted mean. The sheet can shift the work function even of this contact's underside, so that is taken from a single point on each bare slab, with the contact's atoms left in place, in r²SCAN+rVV10 in our DFT code. The change in the vacuum level is counted from that bare underside too, so it includes any change that the sheet makes by moving the contact's top atoms.", "check_against_measurements": {"summary": "Against published spectra of 18 monolayers on clean conductors (such as those of Bruix et al.), hole barriers were 0.20 eV off (root mean square, and 0.64 at worst), and the change from one channel to another 0.13 eV off, while three monolayer transistors' electron barriers (Xing et al. and Liu et al.) were 0.16 to 0.63 eV under the calculated ones. The change from one contact to another is much less sure: in those spectra it was 0.23 eV off, no better than predicting no change (0.20), and in devices, mostly of thicker flakes that were calculated as one sheet, it was 0.34 eV off against 0.42, a gain that rests on one laboratory's series, with only 5 of 14 large calculated changes measured at half their size or more. One more measured contact gave no result, as its relaxation didn't settle. A later comparison, with one spectrum each of MoSSe, WSSe, PtTe₂, phosphorene, arsenene and PbI₂ (such as that of Sakano et al.), was worse: their hole barriers were 0.38 eV off (0.73 for phosphorene), and a change of channel 0.41 eV, against 0.73 for predicting none. Beyond those, only the dichalcogenides of Mo and W, PtSe₂, InSe and GaSe were compared. The other properties, the metallic compounds and most of the other contacts weren't.", "properties": {"electron barrier": {"bar": "missed, with an error of 0.23 eV in a change of contact in spectra, against 0.20 for predicting no change, though it met the bar in devices and, over all the spectra, for a change of channel", "least_change_taken_as_resolved": "0.45 eV"}, "hole barrier": {"bar": "missed, with an error of 0.23 eV in a change of contact in spectra, against 0.20 for predicting no change, though it met the bar in devices and, over all the spectra, for a change of channel", "least_change_taken_as_resolved": "0.45 eV"}}, "failed": {"a barrier's change between two contacts, against spectra": "an error in a change of 0.23 eV, against a bar of 0.40 and 0.20 for predicting no change, though it beat that against devices"}}, "limits": "This is an ideal, clean and static contact to an undoped sheet, unlike a metal that is evaporated straight onto one. The free sheet's edges are moved rigidly, which leaves out the contact's screening of the gap and the mixing of their states. Barriers read from transistors can be far lower. Only pure Fe, Co and Ni have spin, and no charge density wave is looked for, though a contact's free top layer can relax into one. A thin slab's work function and the change in its vacuum level swing with its thickness, and the sheet can settle differently on each slab. Here the two slabs' changes are 0.15 eV apart (4.3% of the work function).", "definitions": "The electron barrier is the sheet's conduction edge less the Fermi level, and the hole barrier the Fermi level less its valence edge. The spacing is between the two facing planes of atoms. The work of separation parts the two without letting either relax.", "free_sheet": {"structure": "pentagonal", "lattice_A": [5.407, 5.526], "ionisation_energy_eV": 6.224, "electron_affinity_eV": 3.987}, "values": {"electron_barrier_eV": 0.442, "hole_barrier_eV": 1.795, "work_function_of_slab_underside_eV": 3.586, "vacuum_level_change_on_adding_sheet_eV": 0.799, "rigid_work_of_separation_J_per_m2": 0.524, "spacing_between_outer_planes_A": 2.793}, "cells": [{"contact_thickness": "4 planes", "contact_strains": [0.0173, -0.0272], "area_A2": 179.28, "weight": 0.5, "values": {"electron_barrier_eV": 0.447, "hole_barrier_eV": 1.79, "work_function_of_slab_underside_eV": 3.517, "vacuum_level_change_on_adding_sheet_eV": 0.876, "rigid_work_of_separation_J_per_m2": 0.521, "spacing_between_outer_planes_A": 2.814}, "largest_force_eV_per_A": 0.035, "structure_from_learned_potential": {"cell_A": [[5.407, 11.052, 0.0], [-10.814, 11.052, 0.0], [0.0, 0.0, 26.777]], "symbols": ["S", "S", "Pd", "Pd", "S", "S", "S", "S", "Pd", "Pd", "S", "S", "S", "S", "Pd", "Pd", "S", "S", "S", "S", "Pd", "Pd", "S", "S", "S", "S", "Pd", "Pd", "S", "S", "S", "S", "Pd", "Pd", "S", "S", "Tl", "Tl", "Tl", "Tl", "Tl", "Tl", "Tl", "Tl", "Tl", "Tl", "Tl", "Tl", "Tl", "Tl", "Tl", "Tl", "Tl", "Tl", "Tl", "Tl", "Tl", "Tl", "Tl", "Tl", "Tl", "Tl", "Tl", "Tl", "Tl", "Tl", "Tl", "Tl", "Tl", "Tl", "Tl", "Tl", "Tl", "Tl", "Tl", "Tl", "Tl", "Tl", "Tl", "Tl", "Tl", "Tl", "Tl", "Tl", "Tl", "Tl", "Tl", "Tl", "Tl", "Tl", "Tl", "Tl", "Tl", "Tl", "Tl", "Tl", "Tl", "Tl", "Tl", "Tl", "Tl", "Tl", "Tl", "Tl"], "positions_A": [[-10.745, 27.661, 19.644], [-9.15, 30.431, 19.691], [-8.635, 28.298, 18.916], [-5.928, 31.061, 18.797], [-8.129, 31.687, 18.376], [-6.51, 28.899, 18.218], [-10.77, 33.22, 19.777], [-9.188, 35.997, 19.712], [-8.647, 33.838, 19.058], [-5.91, 36.588, 18.928], [-8.086, 37.209, 18.415], [-6.535, 34.447, 18.329], [-10.809, 38.766, 19.616], [-9.223, 41.515, 19.646], [-8.645, 39.37, 19.009], [-5.905, 42.119, 19.104], [-8.036, 42.73, 18.43], [-6.481, 39.979, 18.443], [-5.401, 22.165, 19.548], [-3.802, 24.943, 19.585], [-3.228, 22.781, 18.987], [-0.51, 25.538, 19.005], [-2.643, 26.094, 18.282], [-1.047, 23.359, 18.453], [-5.366, 27.69, 19.482], [-3.777, 30.441, 19.409], [-3.227, 28.281, 18.778], [-0.508, 31.06, 18.856], [-2.636, 31.65, 18.15], [-1.04, 28.881, 18.234], [-5.329, 33.191, 19.471], [-3.75, 35.949, 19.488], [-3.213, 33.814, 18.749], [-0.514, 36.588, 18.828], [-2.673, 37.206, 18.218], [-1.037, 34.418, 18.191], [-6.095, 6.688, 15.418], [-7.39, 9.843, 15.41], [-8.657, 13.106, 15.549], [-0.013, -0.522, 15.554], [-1.181, 3.042, 15.354], [-2.577, 6.234, 15.362], [-3.875, 9.317, 15.525], [-5.174, 12.453, 15.592], [-6.375, 15.698, 15.409], [1.002, 5.562, 15.698], [-0.252, 8.897, 15.549], [-1.659, 11.965, 15.343], [-2.955, 15.098, 15.406], [-4.179, 18.28, 15.736], [3.141, 8.1, 15.304], [1.904, 11.592, 15.481], [0.545, 14.657, 15.758], [-5.725, 9.102, 12.563], [-6.997, 12.352, 12.563], [-8.27, 15.603, 12.563], [0.318, 1.95, 12.563], [-0.954, 5.201, 12.563], [-2.226, 8.452, 12.563], [-3.499, 11.702, 12.563], [-4.771, 14.953, 12.563], [-6.043, 18.204, 12.563], [1.272, 7.802, 12.563], [0.0, 11.052, 12.563], [-1.272, 14.303, 12.563], [-2.544, 17.553, 12.563], [-9.224, 9.752, 12.563], [3.499, 10.402, 12.563], [2.226, 13.653, 12.563], [-4.453, 5.851, 12.563], [-6.043, 7.151, 9.81], [-7.315, 10.402, 9.81], [-8.588, 13.653, 9.81], [0.0, 0.0, 9.81], [-1.272, 3.251, 9.81], [-2.544, 6.501, 9.81], [-3.817, 9.752, 9.81], [-5.089, 13.002, 9.81], [-6.361, 16.253, 9.81], [0.954, 5.851, 9.81], [-0.318, 9.102, 9.81], [-1.59, 12.352, 9.81], [-2.862, 15.603, 9.81], [-4.135, 18.854, 9.81], [3.181, 8.452, 9.81], [1.908, 11.702, 9.81], [0.636, 14.953, 9.81], [-5.725, 9.102, 7.0], [-6.997, 12.352, 7.0], [-8.27, 15.603, 7.0], [0.318, 1.95, 7.0], [-0.954, 5.201, 7.0], [-2.226, 8.452, 7.0], [-3.499, 11.702, 7.0], [-4.771, 14.953, 7.0], [-6.043, 18.204, 7.0], [1.272, 7.802, 7.0], [0.0, 11.052, 7.0], [-1.272, 14.303, 7.0], [-2.544, 17.553, 7.0], [-9.224, 9.752, 7.0], [3.499, 10.402, 7.0], [2.226, 13.653, 7.0], [-4.453, 5.851, 7.0]]}, "structure_after_dft": {"cell_A": [[5.407, 11.052, 0.0], [-10.814, 11.052, 0.0], [0.0, 0.0, 26.777]], "symbols": ["S", "S", "Pd", "Pd", "S", "S", "S", "S", "Pd", "Pd", "S", "S", "S", "S", "Pd", "Pd", "S", "S", "S", "S", "Pd", "Pd", "S", "S", "S", "S", "Pd", "Pd", "S", "S", "S", "S", "Pd", "Pd", "S", "S", "Tl", "Tl", "Tl", "Tl", "Tl", "Tl", "Tl", "Tl", "Tl", "Tl", "Tl", "Tl", "Tl", "Tl", "Tl", "Tl", "Tl", "Tl", "Tl", "Tl", "Tl", "Tl", "Tl", "Tl", "Tl", "Tl", "Tl", "Tl", "Tl", "Tl", "Tl", "Tl", "Tl", "Tl", "Tl", "Tl", "Tl", "Tl", "Tl", "Tl", "Tl", "Tl", "Tl", "Tl", "Tl", "Tl", "Tl", "Tl", "Tl", "Tl", "Tl", "Tl", "Tl", "Tl", "Tl", "Tl", "Tl", "Tl", "Tl", "Tl", "Tl", "Tl", "Tl", "Tl", "Tl", "Tl", "Tl", "Tl"], "positions_A": [[-10.734, 27.682, 19.535], [-9.148, 30.451, 19.551], [-8.619, 28.321, 18.782], [-5.898, 31.076, 18.712], [-8.096, 31.695, 18.251], [-6.465, 28.914, 18.11], [-10.784, 33.229, 19.578], [-9.194, 35.99, 19.593], [-8.638, 33.849, 18.9], [-5.897, 36.605, 18.83], [-8.083, 37.207, 18.313], [-6.49, 34.452, 18.232], [-10.824, 38.759, 19.476], [-9.215, 41.514, 19.567], [-8.647, 39.369, 18.902], [-5.906, 42.124, 18.924], [-8.065, 42.707, 18.286], [-6.48, 39.971, 18.318], [-5.391, 22.173, 19.432], [-3.769, 24.944, 19.448], [-3.229, 22.783, 18.811], [-0.505, 25.536, 18.816], [-2.649, 26.111, 18.115], [-1.045, 23.357, 18.228], [-5.342, 27.693, 19.385], [-3.737, 30.451, 19.343], [-3.211, 28.301, 18.65], [-0.497, 31.071, 18.72], [-2.649, 31.665, 18.044], [-1.013, 28.891, 18.065], [-5.32, 33.202, 19.427], [-3.725, 35.968, 19.413], [-3.209, 33.834, 18.654], [-0.491, 36.603, 18.695], [-2.667, 37.216, 18.119], [-1.023, 34.433, 18.073], [-6.06, 6.913, 15.273], [-7.327, 10.138, 15.261], [-8.661, 13.304, 15.406], [-0.025, -0.355, 15.44], [-1.246, 3.118, 15.259], [-2.627, 6.332, 15.279], [-3.873, 9.527, 15.364], [-5.065, 12.751, 15.409], [-6.356, 15.934, 15.314], [0.966, 5.646, 15.528], [-0.32, 8.97, 15.424], [-1.627, 12.14, 15.219], [-2.897, 15.389, 15.257], [-4.136, 18.549, 15.541], [3.115, 8.214, 15.228], [1.892, 11.616, 15.402], [0.521, 14.753, 15.614], [-5.725, 9.102, 12.583], [-6.997, 12.352, 12.583], [-8.27, 15.603, 12.583], [0.318, 1.95, 12.583], [-0.954, 5.201, 12.583], [-2.226, 8.452, 12.583], [-3.499, 11.702, 12.583], [-4.771, 14.953, 12.583], [-6.043, 18.204, 12.583], [1.272, 7.802, 12.583], [0.0, 11.052, 12.583], [-1.272, 14.303, 12.583], [-2.544, 17.553, 12.583], [-9.224, 9.752, 12.583], [3.499, 10.402, 12.583], [2.226, 13.653, 12.583], [-4.453, 5.851, 12.583], [-6.043, 7.151, 9.952], [-7.315, 10.402, 9.952], [-8.588, 13.653, 9.952], [0.0, 0.0, 9.952], [-1.272, 3.251, 9.952], [-2.544, 6.501, 9.952], [-3.817, 9.752, 9.952], [-5.089, 13.002, 9.952], [-6.361, 16.253, 9.952], [0.954, 5.851, 9.952], [-0.318, 9.102, 9.952], [-1.59, 12.352, 9.952], [-2.862, 15.603, 9.952], [-4.135, 18.854, 9.952], [3.181, 8.452, 9.952], [1.908, 11.702, 9.952], [0.636, 14.953, 9.952], [-5.725, 9.102, 7.236], [-6.997, 12.352, 7.236], [-8.27, 15.603, 7.236], [0.318, 1.95, 7.236], [-0.954, 5.201, 7.236], [-2.226, 8.452, 7.236], [-3.499, 11.702, 7.236], [-4.771, 14.953, 7.236], [-6.043, 18.204, 7.236], [1.272, 7.802, 7.236], [0.0, 11.052, 7.236], [-1.272, 14.303, 7.236], [-2.544, 17.553, 7.236], [-9.224, 9.752, 7.236], [3.499, 10.402, 7.236], [2.226, 13.653, 7.236], [-4.453, 5.851, 7.236]]}}, {"contact_thickness": "5 planes", "contact_strains": [0.0173, -0.0272], "area_A2": 179.28, "weight": 0.5, "values": {"electron_barrier_eV": 0.437, "hole_barrier_eV": 1.8, "work_function_of_slab_underside_eV": 3.654, "vacuum_level_change_on_adding_sheet_eV": 0.722, "rigid_work_of_separation_J_per_m2": 0.526, "spacing_between_outer_planes_A": 2.772}, "largest_force_eV_per_A": 0.021, "structure_from_learned_potential": {"cell_A": [[5.407, 11.052, 0.0], [-10.814, 11.052, 0.0], [0.0, 0.0, 29.609]], "symbols": ["S", "S", "Pd", "Pd", "S", "S", "S", "S", "Pd", "Pd", "S", "S", "S", "S", "Pd", "Pd", "S", "S", "S", "S", "Pd", "Pd", "S", "S", "S", "S", "Pd", "Pd", "S", "S", "S", "S", "Pd", "Pd", "S", "S", "Tl", "Tl", "Tl", "Tl", "Tl", "Tl", "Tl", "Tl", "Tl", "Tl", "Tl", "Tl", "Tl", "Tl", "Tl", "Tl", "Tl", "Tl", "Tl", "Tl", "Tl", "Tl", "Tl", "Tl", "Tl", "Tl", "Tl", "Tl", "Tl", "Tl", "Tl", "Tl", "Tl", "Tl", "Tl", "Tl", "Tl", "Tl", "Tl", "Tl", "Tl", "Tl", "Tl", "Tl", "Tl", "Tl", "Tl", "Tl", "Tl", "Tl", "Tl", "Tl", "Tl", "Tl", "Tl", "Tl", "Tl", "Tl", "Tl", "Tl", "Tl", "Tl", "Tl", "Tl", "Tl", "Tl", "Tl", "Tl", "Tl", "Tl", "Tl", "Tl", "Tl", "Tl", "Tl", "Tl", "Tl", "Tl", "Tl", "Tl", "Tl", "Tl", "Tl", "Tl", "Tl"], "positions_A": [[-10.814, 27.437, 22.475], [-9.219, 30.209, 22.53], [-8.705, 28.076, 21.75], [-5.997, 30.838, 21.642], [-8.196, 31.463, 21.213], [-6.575, 28.676, 21.063], [-10.839, 32.998, 22.609], [-9.253, 35.775, 22.555], [-8.714, 33.615, 21.896], [-5.976, 36.363, 21.76], [-8.153, 36.982, 21.251], [-6.6, 34.22, 21.168], [-10.871, 38.548, 22.456], [-9.29, 41.296, 22.457], [-8.711, 39.147, 21.832], [-5.97, 41.897, 21.93], [-8.096, 42.512, 21.249], [-6.546, 39.755, 21.269], [-5.468, 21.946, 22.36], [-3.874, 24.718, 22.413], [-3.294, 22.562, 21.801], [-0.575, 25.32, 21.846], [-2.709, 25.88, 21.124], [-1.109, 23.143, 21.284], [-5.438, 27.463, 22.328], [-3.846, 30.222, 22.263], [-3.297, 28.061, 21.632], [-0.577, 30.842, 21.676], [-2.715, 31.422, 20.987], [-1.114, 28.658, 21.076], [-5.394, 32.968, 22.315], [-3.814, 35.727, 22.318], [-3.282, 33.592, 21.579], [-0.584, 36.367, 21.652], [-2.744, 36.986, 21.044], [-1.109, 34.198, 21.006], [-6.178, 6.316, 18.262], [-7.494, 9.43, 18.25], [-8.769, 12.68, 18.422], [-0.106, -0.927, 18.416], [-1.247, 2.77, 18.201], [-2.633, 5.963, 18.209], [-3.972, 8.986, 18.374], [-5.276, 12.074, 18.406], [-6.479, 15.277, 18.255], [0.928, 5.225, 18.546], [-0.294, 8.613, 18.4], [-1.723, 11.62, 18.201], [-3.047, 14.704, 18.253], [-4.279, 17.862, 18.573], [3.056, 7.718, 18.162], [1.874, 11.299, 18.309], [0.499, 14.339, 18.555], [-5.725, 9.102, 15.393], [-6.997, 12.352, 15.393], [-8.27, 15.603, 15.393], [0.318, 1.95, 15.393], [-0.954, 5.201, 15.393], [-2.226, 8.452, 15.393], [-3.499, 11.702, 15.393], [-4.771, 14.953, 15.393], [-6.043, 18.204, 15.393], [1.272, 7.802, 15.393], [0.0, 11.052, 15.393], [-1.272, 14.303, 15.393], [-2.544, 17.553, 15.393], [-9.224, 9.752, 15.393], [3.499, 10.402, 15.393], [2.226, 13.653, 15.393], [-4.453, 5.851, 15.393], [-6.043, 7.151, 12.596], [-7.315, 10.402, 12.596], [-8.588, 13.653, 12.596], [0.0, 0.0, 12.596], [-1.272, 3.251, 12.596], [-2.544, 6.501, 12.596], [-3.817, 9.752, 12.596], [-5.089, 13.002, 12.596], [-6.361, 16.253, 12.596], [0.954, 5.851, 12.596], [-0.318, 9.102, 12.596], [-1.59, 12.352, 12.596], [-2.862, 15.603, 12.596], [-4.135, 18.854, 12.596], [3.181, 8.452, 12.596], [1.908, 11.702, 12.596], [0.636, 14.953, 12.596], [-5.725, 9.102, 9.828], [-6.997, 12.352, 9.828], [-8.27, 15.603, 9.828], [0.318, 1.95, 9.828], [-0.954, 5.201, 9.828], [-2.226, 8.452, 9.828], [-3.499, 11.702, 9.828], [-4.771, 14.953, 9.828], [-6.043, 18.204, 9.828], [1.272, 7.802, 9.828], [0.0, 11.052, 9.828], [-1.272, 14.303, 9.828], [-2.544, 17.553, 9.828], [-9.224, 9.752, 9.828], [3.499, 10.402, 9.828], [2.226, 13.653, 9.828], [-4.453, 5.851, 9.828], [-6.043, 7.151, 7.0], [-7.315, 10.402, 7.0], [-8.588, 13.653, 7.0], [0.0, 0.0, 7.0], [-1.272, 3.251, 7.0], [-2.544, 6.501, 7.0], [-3.817, 9.752, 7.0], [-5.089, 13.002, 7.0], [-6.361, 16.253, 7.0], [0.954, 5.851, 7.0], [-0.318, 9.102, 7.0], [-1.59, 12.352, 7.0], [-2.862, 15.603, 7.0], [-4.135, 18.854, 7.0], [3.181, 8.452, 7.0], [1.908, 11.702, 7.0], [0.636, 14.953, 7.0]]}, "structure_after_dft": {"cell_A": [[5.407, 11.052, 0.0], [-10.814, 11.052, 0.0], [0.0, 0.0, 29.609]], "symbols": ["S", "S", "Pd", "Pd", "S", "S", "S", "S", "Pd", "Pd", "S", "S", "S", "S", "Pd", "Pd", "S", "S", "S", "S", "Pd", "Pd", "S", "S", "S", "S", "Pd", "Pd", "S", "S", "S", "S", "Pd", "Pd", "S", "S", "Tl", "Tl", "Tl", "Tl", "Tl", "Tl", "Tl", "Tl", "Tl", "Tl", "Tl", "Tl", "Tl", "Tl", "Tl", "Tl", "Tl", "Tl", "Tl", "Tl", "Tl", "Tl", "Tl", "Tl", "Tl", "Tl", "Tl", "Tl", "Tl", "Tl", "Tl", "Tl", "Tl", "Tl", "Tl", "Tl", "Tl", "Tl", "Tl", "Tl", "Tl", "Tl", "Tl", "Tl", "Tl", "Tl", "Tl", "Tl", "Tl", "Tl", "Tl", "Tl", "Tl", "Tl", "Tl", "Tl", "Tl", "Tl", "Tl", "Tl", "Tl", "Tl", "Tl", "Tl", "Tl", "Tl", "Tl", "Tl", "Tl", "Tl", "Tl", "Tl", "Tl", "Tl", "Tl", "Tl", "Tl", "Tl", "Tl", "Tl", "Tl", "Tl", "Tl", "Tl", "Tl"], "positions_A": [[-10.814, 27.512, 22.318], [-9.219, 30.285, 22.322], [-8.692, 28.144, 21.58], [-5.967, 30.901, 21.49], [-8.17, 31.511, 21.004], [-6.54, 28.733, 20.906], [-10.856, 33.058, 22.325], [-9.252, 35.815, 22.328], [-8.706, 33.668, 21.648], [-5.962, 36.431, 21.6], [-8.142, 37.022, 21.033], [-6.557, 34.275, 21.006], [-10.878, 38.574, 22.227], [-9.258, 41.33, 22.311], [-8.706, 39.186, 21.63], [-5.97, 41.947, 21.667], [-8.127, 42.525, 21.014], [-6.535, 39.79, 21.066], [-5.443, 21.994, 22.227], [-3.826, 24.757, 22.202], [-3.293, 22.598, 21.56], [-0.562, 25.357, 21.552], [-2.712, 25.939, 20.882], [-1.11, 23.176, 20.965], [-5.414, 27.512, 22.177], [-3.814, 30.268, 22.139], [-3.283, 28.123, 21.43], [-0.554, 30.896, 21.513], [-2.711, 31.496, 20.869], [-1.089, 28.726, 20.858], [-5.402, 33.03, 22.215], [-3.8, 35.799, 22.221], [-3.279, 33.664, 21.466], [-0.554, 36.422, 21.478], [-2.74, 37.039, 20.923], [-1.096, 34.252, 20.883], [-6.004, 7.073, 18.083], [-7.254, 10.337, 18.069], [-8.589, 13.547, 18.102], [0.048, -0.123, 18.218], [-1.204, 3.225, 18.103], [-2.584, 6.418, 18.087], [-3.808, 9.684, 18.142], [-5.001, 12.939, 18.277], [-6.294, 16.141, 18.101], [1.027, 5.815, 18.383], [-0.287, 9.05, 18.313], [-1.562, 12.246, 18.01], [-2.866, 15.563, 18.043], [-4.1, 18.76, 18.413], [3.199, 8.409, 17.998], [1.911, 11.696, 18.256], [0.566, 14.878, 18.434], [-5.725, 9.102, 15.37], [-6.997, 12.352, 15.37], [-8.27, 15.603, 15.37], [0.318, 1.95, 15.37], [-0.954, 5.201, 15.37], [-2.226, 8.452, 15.37], [-3.499, 11.702, 15.37], [-4.771, 14.953, 15.37], [-6.043, 18.204, 15.37], [1.272, 7.802, 15.37], [0.0, 11.052, 15.37], [-1.272, 14.303, 15.37], [-2.544, 17.553, 15.37], [-9.224, 9.752, 15.37], [3.499, 10.402, 15.37], [2.226, 13.653, 15.37], [-4.453, 5.851, 15.37], [-6.043, 7.151, 12.688], [-7.315, 10.402, 12.688], [-8.588, 13.653, 12.688], [0.0, 0.0, 12.688], [-1.272, 3.251, 12.688], [-2.544, 6.501, 12.688], [-3.817, 9.752, 12.688], [-5.089, 13.002, 12.688], [-6.361, 16.253, 12.688], [0.954, 5.851, 12.688], [-0.318, 9.102, 12.688], [-1.59, 12.352, 12.688], [-2.862, 15.603, 12.688], [-4.135, 18.854, 12.688], [3.181, 8.452, 12.688], [1.908, 11.702, 12.688], [0.636, 14.953, 12.688], [-5.725, 9.102, 10.032], [-6.997, 12.352, 10.032], [-8.27, 15.603, 10.032], [0.318, 1.95, 10.032], [-0.954, 5.201, 10.032], [-2.226, 8.452, 10.032], [-3.499, 11.702, 10.032], [-4.771, 14.953, 10.032], [-6.043, 18.204, 10.032], [1.272, 7.802, 10.032], [0.0, 11.052, 10.032], [-1.272, 14.303, 10.032], [-2.544, 17.553, 10.032], [-9.224, 9.752, 10.032], [3.499, 10.402, 10.032], [2.226, 13.653, 10.032], [-4.453, 5.851, 10.032], [-6.043, 7.151, 7.288], [-7.315, 10.402, 7.288], [-8.588, 13.653, 7.288], [0.0, 0.0, 7.288], [-1.272, 3.251, 7.288], [-2.544, 6.501, 7.288], [-3.817, 9.752, 7.288], [-5.089, 13.002, 7.288], [-6.361, 16.253, 7.288], [0.954, 5.851, 7.288], [-0.318, 9.102, 7.288], [-1.59, 12.352, 7.288], [-2.862, 15.603, 7.288], [-4.135, 18.854, 7.288], [3.181, 8.452, 7.288], [1.908, 11.702, 7.288], [0.636, 14.953, 7.288]]}}], "notes_on_the_results": {"notes": ["in the slab's own method the sheet's conduction edge lies at +0.10 eV from the Fermi level, so with 0.1 eV of smearing electrons enter that band and hold the Fermi level there; the electron barrier uses HSE06's edge with its spin–orbit shift, which lies at +0.34 eV from that one"]}, "run_times": ["starting structure from the learned potential PET-MAD, 2 runs (104 to 121 atoms): 40 to 46 s each on 16 vCPUs (Intel Xeon).", "r²SCAN+rVV10 relaxation in our DFT code, 2 runs (104 to 121 atoms): 806 to 2,573 s each on 60 vCPUs (AMD EPYC, Intel Xeon).", "r²SCAN+rVV10 single point in our DFT code, 2 runs (104 to 121 atoms): 135 to 329 s each on 60 vCPUs (AMD EPYC).", "r²SCAN+rVV10 single points on the whole and its two parts in our DFT code, 2 runs (104 to 121 atoms): 178 to 373 s each on 60 vCPUs (AMD EPYC, Intel Xeon).", "single point in r²SCAN+rVV10, in our DFT code (68 atoms): 126 s on 16 vCPUs (AMD EPYC).", "single point in r²SCAN+rVV10, in our DFT code (85 atoms): 76 s on 32 vCPUs (AMD EPYC)."]}